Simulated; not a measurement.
{"series": "Capture at the (-1/-2) level of Zn_Ga in crystalline InGaZnO₄, with Ga and Zn ordered in rows, alone and with a neighbouring defect", "what_changes": "the neighbour", "about": "These values are gathered from the members' own records, and the series may have further members that aren't given here. A pair of members is compared in the methods that have both. The methods disagree on it if two put it in opposite orders, each by more than any stated margin, and it's otherwise too close to tell if one is within that margin. Signs are counted likewise. A percentage is null where the mean size is within the margin. Agreement between methods doesn't show that they're right.", "quantities": [{"quantity": "the level above the valence band, in eV", "methods_and_checks": ["DFT, in supercells of 120 to 224 sites, with the screened hybrid HSE06, r²SCAN with 1/ε∞ of exact exchange (DD-r²SCAN), the middle-range hybrid HISS and plain r²SCAN. Each has its own band edges and its own curves, along the line between the two charges' minima. A small v is a vacancy. HSE06's levels passed their lab check, missing 55 measured ones, mostly in Si, Ge and GaN, by 0.13 eV on average (10% of the gap), while HISS's and r²SCAN's failed it. HSE06's differences within a host missed by 0.14 eV, nearly their own mean size, its only three in oxides were about 0.4 eV too shallow, and no gate oxide or silicon nitride was checked."], "members": [{"member": "Zn_Ga–v_Ga", "note": "-2 is never the stable charge. Its own record has further notes.", "HSE06": 2.26, "DD-r²SCAN": 2.89, "HISS": 2.9, "r²SCAN": 1.25}, {"member": "Li_Zn–Zn_Ga", "note": "Its own record has further notes.", "HSE06": 1.24, "DD-r²SCAN": 1.94, "HISS": 1.85, "r²SCAN": 0.37}, {"member": "N_O–Zn_Ga", "note": "It lies on site 3 of O's 4 kinds (2 Ga and 2 Zn at a mean 2.03 Å in the crystal). Its own record has further notes.", "HSE06": 2.64, "DD-r²SCAN": 3.38, "HISS": 3.33, "r²SCAN": 1.78}, {"member": "Zn_Ga–Zn_Ga", "note": "Its own record has further notes.", "HSE06": 1.19, "DD-r²SCAN": 1.85, "HISS": 1.74, "r²SCAN": 0.66}], "agreement": {"margin": 0.03, "all methods": {"on_each_member's_sign": {"agree": 4, "disagree": 0}, "on_each_pair's_order": {"agree": 5, "disagree": 1}}, "DD-r²SCAN against HSE06": {"on_each_member's_sign": {"agree": 4, "disagree": 0}, "on_each_pair's_order": {"agree": 6, "disagree": 0}, "mean_difference": 0.683, "mean_absolute_difference_as_percent_of_the_mean_size": 37.2, "mean_absolute_difference_in_changes_between_members_as_percent_of_their_mean_size": 6.9}, "HISS against HSE06": {"on_each_member's_sign": {"agree": 4, "disagree": 0}, "on_each_pair's_order": {"agree": 6, "disagree": 0}, "mean_difference": 0.623, "mean_absolute_difference_as_percent_of_the_mean_size": 34.0, "mean_absolute_difference_in_changes_between_members_as_percent_of_their_mean_size": 8.4}, "r²SCAN against HSE06": {"on_each_member's_sign": {"agree": 4, "disagree": 0}, "on_each_pair's_order": {"agree": 5, "disagree": 1}, "mean_difference": -0.817, "mean_absolute_difference_as_percent_of_the_mean_size": 44.6, "mean_absolute_difference_in_changes_between_members_as_percent_of_their_mean_size": 27.0}}}, {"quantity": "the mean of the two charges' relaxation energies, in eV", "methods_and_checks": ["DFT, in supercells of 120 to 224 sites, with the screened hybrid HSE06, r²SCAN with 1/ε∞ of exact exchange (DD-r²SCAN), the middle-range hybrid HISS and plain r²SCAN. Each has its own band edges and its own curves, along the line between the two charges' minima. A small v is a vacancy. These missed their lab check: 20 in HSE06, mostly in GaN, were too large by 0.17 eV on average (53% of their mean), as an offset and not a factor, though changes within a host were good to 28%."], "members": [{"member": "Zn_Ga–v_Ga", "note": "-2 is never the stable charge. Its own record has further notes. r²SCAN's rests on an extended curve.", "HSE06": 1.56, "DD-r²SCAN": 1.66, "HISS": 1.7, "r²SCAN": 1.19}, {"member": "Li_Zn–Zn_Ga", "note": "Its own record has further notes. r²SCAN's rests on an extended curve.", "HSE06": 1.27, "DD-r²SCAN": 1.46, "HISS": 1.58, "r²SCAN": 1.12}, {"member": "N_O–Zn_Ga", "note": "It lies on site 3 of O's 4 kinds (2 Ga and 2 Zn at a mean 2.03 Å in the crystal). Its own record has further notes.", "HSE06": 1.15, "DD-r²SCAN": 1.28, "HISS": 1.36, "r²SCAN": 0.91}, {"member": "Zn_Ga–Zn_Ga", "note": "Its own record has further notes. r²SCAN's rests on an extended curve.", "HSE06": 0.92, "DD-r²SCAN": 1.13, "HISS": 1.24, "r²SCAN": 0.45}], "agreement": {"margin": 0.03, "all methods": {"on_each_member's_sign": {"agree": 4, "disagree": 0}, "on_each_pair's_order": {"agree": 6, "disagree": 0}}, "DD-r²SCAN against HSE06": {"on_each_member's_sign": {"agree": 4, "disagree": 0}, "on_each_pair's_order": {"agree": 6, "disagree": 0}, "mean_difference": 0.157, "mean_absolute_difference_as_percent_of_the_mean_size": 12.9, "mean_absolute_difference_in_changes_between_members_as_percent_of_their_mean_size": 19.1}, "HISS against HSE06": {"on_each_member's_sign": {"agree": 4, "disagree": 0}, "on_each_pair's_order": {"agree": 6, "disagree": 0}, "mean_difference": 0.245, "mean_absolute_difference_as_percent_of_the_mean_size": 20.0, "mean_absolute_difference_in_changes_between_members_as_percent_of_their_mean_size": 31.4}, "r²SCAN against HSE06": {"on_each_member's_sign": {"agree": 4, "disagree": 0}, "on_each_pair's_order": {"agree": 6, "disagree": 0}, "mean_difference": -0.307, "mean_absolute_difference_as_percent_of_the_mean_size": 25.1, "mean_absolute_difference_in_changes_between_members_as_percent_of_their_mean_size": 53.4}}}, {"quantity": "the classical barrier to capturing an electron, in eV, where the level is in the gap and the curves give one under 2.5", "methods_and_checks": ["DFT, in supercells of 120 to 224 sites, with the screened hybrid HSE06, r²SCAN with 1/ε∞ of exact exchange (DD-r²SCAN), the middle-range hybrid HISS and plain r²SCAN. Each has its own band edges and its own curves, along the line between the two charges' minima. A small v is a vacancy. These missed their lab check: half of 16 in HSE06 were 0.12 to 2.3 eV where the measured activation energy is under 0.09, so a high one doesn't show that the real capture is slow."], "members": [{"member": "Zn_Ga–v_Ga", "note": "-2 is never the stable charge. Its own record has further notes.", "DD-r²SCAN": 0.04, "HISS": 0.04}, {"member": "Li_Zn–Zn_Ga", "note": "Its own record has further notes.", "HSE06": 0.01, "DD-r²SCAN": 0.05, "HISS": 0.04, "r²SCAN": 0.0}, {"member": "N_O–Zn_Ga", "note": "It lies on site 3 of O's 4 kinds (2 Ga and 2 Zn at a mean 2.03 Å in the crystal). Its own record has further notes.", "DD-r²SCAN": 0.08}, {"member": "Zn_Ga–Zn_Ga", "note": "Its own record has further notes.", "HSE06": 0.09}]}, {"quantity": "the classical barrier to capturing a hole, in eV, where the level is in the gap and the curves give one under 2.5", "methods_and_checks": ["DFT, in supercells of 120 to 224 sites, with the screened hybrid HSE06, r²SCAN with 1/ε∞ of exact exchange (DD-r²SCAN), the middle-range hybrid HISS and plain r²SCAN. Each has its own band edges and its own curves, along the line between the two charges' minima. A small v is a vacancy. These missed their lab check: half of 16 in HSE06 were 0.12 to 2.3 eV where the measured activation energy is under 0.09, so a high one doesn't show that the real capture is slow."], "members": [{"member": "Zn_Ga–v_Ga", "note": "-2 is never the stable charge. Its own record has further notes. HSE06's, DD-r²SCAN's, HISS's and r²SCAN's rest on an extended curve.", "r²SCAN": 0.04}, {"member": "Li_Zn–Zn_Ga", "note": "Its own record has further notes. HSE06's, DD-r²SCAN's, HISS's and r²SCAN's rest on an extended curve.", "HSE06": 0.01, "DD-r²SCAN": 0.03, "HISS": 0.01}, {"member": "N_O–Zn_Ga", "note": "It lies on site 3 of O's 4 kinds (2 Ga and 2 Zn at a mean 2.03 Å in the crystal). Its own record has further notes."}, {"member": "Zn_Ga–Zn_Ga", "note": "Its own record has further notes. HSE06's, HISS's and r²SCAN's rest on an extended curve.", "r²SCAN": 0.04}]}]}